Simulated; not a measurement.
{"formula": "LaMnTeO6", "space_group": "C2/c", "property": "Bader charges", "method": {"name": "r²SCAN+U (U = 1.7 eV on Mn), with Bader's analysis of the density", "program": "our DFT code", "known_error": "In our tests on over 100 crystals, our DFT code's and VASP's mean charges of an element differed by 0.01 e in the median, and by about 0.3 e at most, in perchlorates, where our DFT code's match a calculation with all the electrons."}, "notes": ["Sites are numbered by element in the order of the structure's list, and are given only where an element's atoms differ by 0.05 e or more.", "A Bader charge is not an oxidation state: in a salt it's usually smaller, and in an alloy it also counts how the atoms share the space.", "Our own script averages the atoms' charges, and gives any maximum of the density on a bond between two like atoms of a non-metal or metalloid to those atoms.", "The values leave out spin–orbit coupling.", "The remaining notes are on the crystal's structure and ground state.", "In our tests on oxides, the gap in r²SCAN with a U missed measured ones by 0.5 eV on average, and was about as often too wide as too narrow.", "r²SCAN+U can choose the wrong magnetic order, or give one to a crystal that really has none.", "With a U, an order of the d orbitals can distort a crystal far more than it really does."], "caution": "The crystal's structure or ground state is in some doubt; see the notes after the results.", "structure": {"cell": {"a": 5.342, "b": 8.825, "c": 10.396, "beta": 91.5}, "sites": [["La", "4a", 0, 0, 0], ["Mn", "4e", 0, 0.3284, 0.25], ["Te", "4e", 0, 0.6646, 0.25], ["O", "8f", 0.1253, 0.4956, 0.3534], ["O", "8f", 0.1617, 0.1962, 0.8628], ["O", "8f", 0.1936, 0.1766, 0.3478]], "relaxed_in": "r²SCAN+U (U = 1.7 eV on Mn)", "starting_structure": "a calculated one from the Open Quantum Materials Database"}, "values": {"mean_charges_e": {"La": 2.32, "Mn": 1.85, "Te": 3.43, "O": -1.27}, "charges_of_unlike_sites_e": {"O1": -1.24, "O2": -1.29, "O3": -1.26}, "mean_basin_volumes_Å3": {"La": 19.3, "Mn": 7.9, "Te": 8.5, "O": 14.5}}, "ground_state": {"method": "r²SCAN+U", "program": "our DFT code", "energy_above_hull_meV_per_atom": 0, "magnetic_order": "ferromagnetic", "kind_of_order_is_decided_in_this_method": false}, "notes_on_the_results": {"notes": ["The remaining notes are on the crystal's structure and ground state.", "The crystal's relaxation began in space group P-31c with 18 atoms in the primitive cell, and didn't keep that symmetry.", "The magnetic order is undecided, since the lowest states are too close to rank with confidence.", "The gap depends on the order: in r²SCAN+U and on the same k-points, another state, with opposed spins and no net moment, has a gap that is 0.16 eV wider."]}, "run_times": {"this_property": ["Our DFT code, r²SCAN+U single point with Bader charges (18 atoms, 180 k-points, spin-polarised): 36 s on 16 vCPUs (AMD EPYC)."]}}